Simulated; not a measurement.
{"formula": "CaSn2O5", "space_group": "Cmcm", "property": "large polarons", "method": {"name": "r²SCAN, by Fröhlich's model and Feynman's solution of it, from the band masses, the Born charges and the vibrations at Γ", "program": "dft", "known_error": "In our tests on six simple semiconductors and halides, the electrons' coupling lay within 20% of the value that follows from measurements in five (listed by Devreese, arXiv:cond-mat/0004497) and was half of it in CuCl (whose measured phonon we took from memory), and holes, edges of d or f bands and compounds of Pb, Bi or Po weren't tested."}, "notes": ["Spin–orbit coupling is left out. Where an edge is made of the levels of Sn, other than s levels, it can change that carrier's mass severalfold, and the other values change with the mass.", "Masses are in electron masses, at the polar phonons' energy from each band edge, and α is the Fröhlich coupling. The model leaves out short-range forces, which can trap a carrier whatever its α.", "Here k is in the reciprocal vectors of the cell that is given.", "The remaining notes are on the crystal's structure and ground state.", "The gap of an oxide of Zn, Cd, In or tetravalent Sn in r²SCAN is often half the real one."], "structure": {"cell": {"a": 3.946, "b": 10.77, "c": 10.73}, "sites": [["Ca", "4c", 0, 0.1931, 0.25], ["Sn", "8f", 0, 0.1321, 0.5629], ["O", "4c", 0, 0.8034, 0.25], ["O", "8f", 0, 0.0475, 0.1088], ["O", "8f", 0, 0.3068, 0.0524]], "relaxed_in": "r²SCAN", "starting_structure": "a calculated one from the Alexandria database"}, "values": {"electron_frohlich_coupling": 1.28, "electron_polaron_binding_meV": 91, "electron_polaron_mass_m_e": 0.39, "hole_frohlich_coupling": 5.4, "hole_polaron_binding_meV": 414, "hole_polaron_mass_m_e": null, "mean_longitudinal_polar_phonon_meV": 70}, "ground_state": {"method": "r²SCAN", "program": "dft", "energy_above_hull_meV_per_atom": 98, "magnetic_order": "none"}, "notes_on_the_results": {"notes": ["ε∞ is 3.67 and ε₀ is 9.40, and 1/ε∞ − 1/ε₀, as a mean over directions, is 0.165. The longitudinal polar modes that screen most lie between 43 and 91 meV.", "Electrons, at Γ: the conductivity mass is 0.31, and α uses ⟨√m⟩² = 0.30. Summed over the polar modes, α is 1.28, and with a mean phonon of 70 meV the length √(ħ/2mω) is 13.4 Å. The polaron is bound by 91.4 meV, and its mass is 0.39.", "Holes, at a point near k = (0.52, 0, 0): the conductivity mass is 4.2, and α uses ⟨√m⟩² = 5.6. Summed over the polar modes, α is 5.40, and with a mean phonon of 71 meV the length √(ħ/2mω) is 3.1 Å. The polaron is bound by 414 meV, and its mass is 50. With the band's anisotropy, the coupling adds to the polaron's mass, to first order, as α = 8.42 would in a round band. By direction and band, the masses run from about 1.4 to 37 or more, so one mass stands for them only roughly. The polaron's mass counts as no value, since at so strong a coupling it rises steeply with any error in α, and the carrier may trap itself. Another valley at Γ, 0.05 eV further from the gap, is left out.", "Each band within 0.12 eV of an edge is calculated out to 0.4 Å⁻¹ from it, and interpolated smoothly between the calculated directions. The conductivity mass is from the carriers' mean squared speed in those bands, by Boltzmann's weights. Their kT is set to two fifths of the phonons' energy, so that a parabolic band's current would be carried at that energy.", "For the coupling and the range of masses, a band is taken as a parabola in each direction, which understates α and the polaron's mass where it flattens further out. Where it doesn't reach the phonons' energy, the parabola is fitted where it comes nearest to that, and is rough. In the coupling, a split-off band counts by its Boltzmann factor at 300 K, or is left out if it's over 0.04 eV away and flat in some direction. A polaron's mass is the conductivity mass times the factor that Feynman's whole solution gives for the ellipsoid that best fits its band.", "The remaining notes are on the crystal's structure and ground state.", "Another structure of this formula, one built by analogy in space group P-1, lies 29 meV per atom below the crystal."]}, "run_times": {"this_property": ["r²SCAN DFPT Γ-point phonons, permittivity and Born charges with their ground state (16 atoms, 80 k-points, further k-points of its own for the field's response): 50 s on 16 vCPUs (Intel Xeon).", "r²SCAN single point with band energies, 2 runs (16 atoms, 48 k-points): 6 s (bands at 99 k-points) and 9 s (bands at 56 k-points) on 16 vCPUs.", "r²SCAN single point with band energies, 3 runs (16 atoms, 48 k-points): from 14 s (bands at 1 k-point) to 21 s (bands at 4 k-points) on 4 vCPUs (Intel Xeon), summing to 54 s.", "r²SCAN single point with band energies (16 atoms, 48 k-points, bands at 169 k-points): 79 s on 4 vCPUs (Intel Xeon).", "Together these used 26 vCPU-minutes."]}}